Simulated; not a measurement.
{"material": "amorphous Al₇₄Hf₁₆Lu₁₀ oxide", "nominal_atomic_percent": {"Al": 28.68, "Hf": 6.2, "Lu": 3.88, "O": 61.24}, "how_its_cells_were_made": "The learned potential PET-MAD-S 1.6 cooled 6 melts of about 99 atoms (starting temperature 3100 to 3400 K) at 69 to 76 K/ps, with its pressure corrected to DFT's, to 45% of their starting temperature, and then to 300 K in a few ps. VASP, in r²SCAN+rVV10 without spin, then relaxed each glass's atoms and volume at 0 K. Springs kept the hot anions from pairing. So fast a quench leaves more disorder than a real glass has, and the composition may really crystallise or unmix.", "cell": "Number 1 of 6. One cell's values scatter about the glass's.", "atoms_in_the_cell": {"Al": 28, "Hf": 6, "Lu": 4, "O": 60}, "structure": {"method": "A learned potential's quench, last relaxed in r²SCAN+rVV10 by our DFT code.", "cubic_cell_side_angstrom": 10.317, "positions_angstrom": {"Al": [[10.19, 2.7, 1.62], [8.75, 3.96, 8.25], [9.3, 5.32, 1.02], [7.56, 2.6, 0.92], [10.07, 6.1, 5.93], [3.66, 1.64, 8.11], [0.55, 8.63, 5.65], [1.25, 3.43, 6.51], [7.69, 4.66, 4.22], [6.36, 9.83, 0.22], [4.67, 1.44, 5.31], [6.0, 6.94, 5.32], [5.83, 4.25, 6.69], [8.45, 7.79, 1.27], [5.99, 5.54, 1.35], [3.75, 6.28, 3.44], [4.03, 5.05, 9.12], [1.73, 0.49, 10.27], [1.53, 1.37, 4.06], [9.23, 0.14, 2.85], [6.61, 9.44, 3.6], [9.0, 6.59, 8.51], [4.29, 0.28, 2.8], [3.91, 8.03, 1.15], [4.65, 2.35, 0.16], [7.47, 1.69, 4.92], [9.63, 9.53, 9.72], [8.79, 7.54, 4.11]], "Hf": [[3.91, 8.94, 6.02], [6.97, 1.58, 8.44], [1.16, 8.38, 2.27], [5.54, 7.54, 8.61], [1.81, 7.67, 8.67], [4.87, 3.28, 3.1]], "Lu": [[0.32, 0.98, 7.44], [1.4, 3.88, 9.6], [1.17, 4.84, 3.33], [7.87, 9.24, 7.02]], "O": [[5.23, 5.98, 10.03], [2.36, 7.85, 0.32], [2.14, 9.33, 5.44], [9.11, 5.42, 7.2], [4.24, 1.8, 1.82], [9.31, 5.2, 9.57], [10.29, 3.18, 7.8], [2.41, 2.83, 7.74], [9.11, 5.74, 4.08], [3.16, 9.31, 2.22], [0.89, 2.69, 3.07], [7.24, 3.46, 7.42], [7.49, 7.39, 8.48], [10.03, 7.9, 9.05], [6.39, 1.32, 0.23], [8.63, 3.82, 1.72], [3.61, 8.18, 7.89], [5.13, 8.55, 0.02], [4.83, 3.17, 5.71], [5.87, 9.84, 2.07], [5.12, 2.46, 8.64], [8.69, 8.74, 2.71], [6.95, 7.77, 4.09], [0.97, 4.83, 5.52], [3.37, 4.55, 3.47], [2.36, 5.73, 8.83], [4.95, 5.46, 7.64], [3.37, 1.01, 9.77], [8.2, 2.8, 9.57], [8.88, 0.34, 8.56], [6.35, 9.87, 8.66], [6.25, 4.83, 3.13], [0.61, 0.02, 3.31], [4.06, 0.6, 6.75], [8.9, 7.6, 5.88], [7.03, 0.94, 6.45], [1.29, 9.94, 8.74], [8.84, 1.42, 1.72], [5.91, 8.15, 6.58], [9.82, 9.92, 6.18], [5.95, 1.83, 3.98], [3.33, 1.37, 4.05], [8.31, 3.13, 4.67], [0.45, 9.74, 0.79], [5.06, 9.89, 4.49], [8.06, 9.14, 0.27], [4.28, 7.09, 4.9], [0.95, 7.26, 6.77], [2.19, 6.75, 2.85], [7.62, 6.27, 1.19], [0.6, 4.46, 1.24], [0.28, 7.82, 4.1], [3.49, 3.75, 10.17], [1.1, 1.93, 5.64], [4.76, 6.74, 2.08], [10.03, 6.99, 1.42], [7.96, 0.21, 4.11], [5.88, 3.62, 1.09], [6.68, 5.37, 5.57], [0.86, 2.0, 0.23]]}}, "density": {"method": "The volume that VASP's r²SCAN+rVV10 gave after the learned potential's quench.", "known_error": "It was 4% from the measured density (root mean square) in 45 oxide glasses and dense films.", "g_per_cm3": 5.27}, "thermal_conductivity": {"method": "Calculated by the harmonic theory of Allen and Feldman, in r²SCAN+rVV10 without spin, by our plane-wave PAW DFT code. That relaxed the cell's atoms again at its volume, to 0.003 eV/Å, and found its force constants by perturbation theory, at 500 eV and Γ. They were interpolated to 4×4×4 wavevectors, with the long-ranged forces of the Born charges. A mode's diffusivity sums its couplings to the others by the heat flux, and we gave that sum's delta function a Gaussian's standard deviation of 1.4 meV, which is four spacings of the lower half of the modes. The modes have Bose–Einstein statistics, and the structure is frozen at every temperature. Anharmonicity, the long free paths of sound waves, any electrons' heat and a film's interfaces are left out.", "known_error": "It usually reads low, and it failed its check on films. For about 55 bulk oxide glasses at room temperature, it gave a median 0.8 of the measured value, and 0.65 to 1.1 for eight in ten. About a quarter of those were measured as diffusivities, which we multiplied by our own heat capacities. For 19 oxide and nitride films the median was 0.8 too, but that range was 0.5 to 1.6, and it predicted the changes between one laboratory's films no better than assuming none. In–Zn and In–Ga–Zn oxides read 0.45 to 0.75, and no oxide of Hf or Zr could be checked. Other temperatures are nearly unchecked, and the cold values can be much lower still, as Si₃N₄'s was at 100 K.", "at_300_k_w_per_m_k": 1.01, "along_x_y_and_z_at_300_k_w_per_m_k": [0.961, 1.09, 0.974], "by_temperature_w_per_m_k": {"100 K": 0.389, "150 K": 0.603, "200 K": 0.776, "250 K": 0.909, "300 K": 1.01, "400 K": 1.14, "500 K": 1.21, "600 K": 1.26}}, "dielectric_response": {"method": "Perturbation theory in r²SCAN+rVV10 by our DFT code, on a shifted 2×2×2 mesh, with the ions' part from the harmonic modes at Γ. One soft mode can dominate that part in a cell.", "known_error": "These weren't themselves checked against measurements. In 356 oxide cells both constants were a median 2% above those of a method in VASP, whose static constant erred by about 25% against measured oxides. That one was 1.6 to 1.8 times too high for five of nine films with much La or Zr, and only 0.4 to 0.6 of the four highest measured constants, those of Nb₂O₅, SrTa₂O₆, LaLuO₃ and a bismuth borate.", "electronic_dielectric_constant": 3.26, "static_dielectric_constant": 14.2, "mean_born_charges_e": {"Al": 2.84, "Hf": 4.7, "Lu": 3.59, "O": -2.03}}, "run_times": ["r²SCAN+rVV10 relaxation, perturbation theory with a field and Allen–Feldman sums in our DFT code (98 atoms): 454 s on 16 vCPUs (AMD EPYC)."]}